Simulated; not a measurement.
{"formula": "Tl3AgZr2Se6", "space_group": "C2/m", "property": "orbital make-up of the electronic states", "method": {"name": "r²SCAN+rVV10, with Löwdin's projections of the states", "program": "our DFT code", "known_error": "In our tests on 61 crystals, our DFT code and VASP agreed within 0.05 eV on a centre and 1 point on a share nine times in ten, but another choice of orbitals often changes a share by 10 to 60% of itself, and typically moves a centre by 0.1 eV, or by 0.3 for an early metal's d and 0.7 for a metal's p."}, "notes": ["Our DFT code projects the states on free atoms' orbitals, made orthogonal by Löwdin's method, and our own script averages over energy, so counts and shares are approximate.", "A shell's centre is the mean energy of the middle 80% of its filled states, over all its element's atoms, and its marks are the means around their 10% and 90% points. Its count includes its share of the bonds, so a formally empty shell has one too.", "Energies are from the valence-band top, and states are counted down to −12 eV, or −17 for Tl 6s, Tl 6p, Zr 4d and Se 4p. A shell may have gaps between its marks, so its centre is a mean and needn't be a level. Weight in a distant band can pull a mark far out, and the centre too.", "The shares of the highest filled and the lowest empty state are means over any states that are degenerate with them. Those within 0.3 eV can differ, since a flatter band nearby can outweigh that state.", "The rest of the states lies in shells that aren't named, such as most elements' outer s, or in no orbital, as between the atoms. Most metals' empty p shells aren't projected on, so their neighbours' counts and shares take in part of that weight.", "These states are calculated without spin–orbit coupling, which would split Se 4p and Tl 6p.", "The remaining notes are on the crystal's structure and ground state.", "r²SCAN+rVV10 puts Cu's and Ag's filled d levels too high, so such a compound's gap is typically 0.6 to 1.1 eV too narrow, and can close."], "structure": {"cell": {"a": 6.869, "b": 11.896, "c": 7.961, "beta": 106.21}, "sites": [["Tl", "2a", 0, 0, 0], ["Tl", "4g", 0, 0.3424, 0], ["Ag", "2d", 0, 0.5, 0.5], ["Zr", "4h", 0, 0.1675, 0.5], ["Se", "4i", 0.2141, 0, 0.6941], ["Se", "8j", 0.2464, 0.3217, 0.7063]], "relaxed_in": "r²SCAN+rVV10", "starting_structure": "a calculated one from the Alexandria database"}, "values": {"filled_shells": {"Tl 6s": {"electrons_per_atom": 1.8, "centre_eV": -5.24, "lower_mark_eV": -6.9, "upper_mark_eV": -1.7}, "Tl 6p": {"electrons_per_atom": 1.0, "centre_eV": null, "lower_mark_eV": null, "upper_mark_eV": -1.6}, "Ag 4d": {"electrons_per_atom": 9.9, "centre_eV": -3.71, "lower_mark_eV": -4.5, "upper_mark_eV": -2.0}, "Zr 4d": {"electrons_per_atom": 2.6, "centre_eV": null, "lower_mark_eV": null, "upper_mark_eV": -1.6}, "Se 4p": {"electrons_per_atom": 4.6, "centre_eV": -3.04, "lower_mark_eV": -5.1, "upper_mark_eV": -1.2}}, "shares_within_0.3_eV_of_the_valence_band_top_percent": {"Se 4p": 72, "Tl 6s": 20, "Zr 4d": 4, "Tl 6p": 2, "the rest": 2}, "shares_within_0.3_eV_of_the_conduction_band_bottom_percent": {"Zr 4d": 70, "Tl 6p": 11, "Se 4p": 10, "Tl 6s": 1, "the rest": 8}, "shares_of_the_highest_filled_state_percent": {"Se 4p": 75, "Tl 6s": 21, "Tl 6p": 1, "Zr 4d": 1, "the rest": 2}, "shares_of_the_lowest_empty_state_percent": {"Zr 4d": 65, "Tl 6p": 12, "Se 4p": 8, "Tl 6s": 1, "Ag 4d": 1, "the rest": 13}}, "ground_state": {"method": "r²SCAN+rVV10", "program": "our DFT code", "energy_above_hull_meV_per_atom": 24, "magnetic_order": "none"}, "notes_on_the_results": {"notes": ["Part of Tl 6p lies far down, among the s bands, which pull its lower mark down to −13.3 eV, and can pull its centre too, which comes out at −5.60 eV, so neither is given as a value.", "Part of Zr 4d lies far down, among the s bands, which pull its lower mark down to −9.6 eV, and can pull its centre too, which comes out at −3.56 eV, so neither is given as a value."]}, "run_times": {"this_property": ["Our DFT code, r²SCAN+rVV10 single point with density of states (12 atoms, 100 k-points, 800-point k-mesh for the density of states): 83 s on 16 vCPUs (Intel Xeon)."]}}